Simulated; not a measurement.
{"formula": "Sr2FeUO6", "space_group": "P2_1/c", "property": "surface energy and band edges", "of": {"face": "(0 0 1)", "termination": "half a plane of Sr2O2, with 2 O at 1.70 Å beneath it as cut"}, "method": {"name": "r²SCAN+U (U = 2.5 eV on Fe and 1 eV on uranium) on a slab, with HSE06 for the band edges that are marked so", "program": "dft", "known_error": "Magnets with a gap are untested, and on ten faces of other crystals ionisation energies were on average 0.8 eV too low in r²SCAN and 0.4 eV off in HSE06, and up to 1.7 and 1.1 too low. No slab in those tests had a U."}, "notes": ["The slab was started in the crystal's magnetic order, and no other was tried at the face.", "The moments are sizes, for each element's outermost atoms, however deep those lie. Each is within a sphere whose radius is about 0.4 of its atom's shortest bond, so a change in that bond at the face changes the value by that alone.", "The cut leaves half of one plane on each side, and a face that ends in a whole plane can have very different values.", "The cut breaks 23.1 Sr–O (2.54 to 2.86 Å) and 5.8 Fe–O (2.05 Å) bonds per nm², for the two new faces together.", "The slab is bare and stoichiometric. A learned potential (PET-OMat) chose its cut and starting positions, from which r²SCAN+U relaxed it, with its middle held. A reconstruction may have been missed.", "The remaining notes are on the crystal's structure and ground state.", "In our tests on oxides, the gap in r²SCAN with a U missed measured ones by 0.5 eV on average, and was about as often too wide as too narrow.", "r²SCAN+U can choose the wrong magnetic order, or give one to a crystal that really has none."], "caution": "Some of these results are doubtful; see the notes after them.", "values": {"surface_energy_J_per_m2": 1.11, "ionisation_energy_eV": 2.54, "electron_affinity_eV": 1.65, "ionisation_energy_hse06_eV": 2.7, "electron_affinity_hse06_eV": 1.04, "tensile_surface_stress_averaged_over_directions_N_per_m": 1.3, "outer_atoms_move_out_from_slab_middle_A": {"Sr": -0.3, "O": -0.08}, "moment_within_spheres_of_topmost_atoms_μB": {"Fe": 3.34}, "their_moment_within_spheres_in_the_crystal_μB": {"Fe": 3.42}}, "structure": {"cell": {"a": 5.847, "b": 5.932, "c": 9.982, "beta": 125.72}, "sites": [["Sr", "4e", 0.2418, 0.0419, 0.7491], ["Fe", "2a", 0, 0, 0], ["U", "2d", 0.5, 0, 0.5], ["O", "4e", 0.1754, 0.2, 0.4591], ["O", "4e", 0.2581, 0.7171, 0.4576], ["O", "4e", 0.3261, 0.0224, 0.2457]], "relaxed_in": "r²SCAN+U (U = 2.5 eV on Fe and 1 eV on uranium)", "starting_structure": "a calculated one from the Materials Project", "slab": {"atoms": 60, "thickness_A": 24.3, "surface_cell": {"a": 5.85, "b": 5.93, "gamma": 90.0}}}, "ground_state": {"method": "r²SCAN+U", "program": "dft", "energy_above_hull_meV_per_atom": 45, "magnetic_order": "antiferromagnetic"}, "notes_on_the_results": {"notes": ["The band edges in HSE06 rest on its gap for the crystal, of 1.65 eV. Spin–orbit coupling, which is left out, may narrow this gap, as it does those of UO₃'s forms by 0.4 to 1.0 eV (Wei et al., 2025). Without it, HSE06's gaps for four of those are 0.3 to 1.3 eV wider than the measured ones.", "In HSE06 the crystal and the slab may have their open shells in different states, so its band edges are less sure.", "In the slab's middle, the orbitals that have a U started from the crystal's own filling. Near its faces they went on from a thinner slab's, which had started from that too. The free atoms were slightly shaken. Some or all of the outer Fe ions ended in another filling than the crystal's. The outer ions' other fillings weren't searched, and one may lie lower.", "The values leave out spin–orbit coupling, which takes the crystal's gap from 0.89 to 0.80 eV, and can move both band edges.", "Another cut of this face, which the learned potential puts about as low or lower, wasn't calculated to the end or failed a check.", "The remaining notes are on the crystal's structure and ground state.", "The crystal lies 45 meV per atom above another structure of this formula, one from the Materials Project in space group P2_1/c too, with much the same sites but 2% smaller in volume.", "The lowest calculated mixture of competing phases rests on the fitted energy of Fe, with which that metal's compounds are usually off by 0.1 eV for each of its atoms, and seldom by over 0.3. Alloys and other metal-rich compounds of Fe are left out in r²SCAN+U, and one of them might lower the mixture."]}, "run_times": {"this_property": ["The learned potential PET-OMat, first guess at the structure, which DFT may not use (20 atoms): 8 s on 4 vCPUs (Intel Xeon).", "The learned potential PET-OMat, screening and relaxations of candidate slabs, 4 runs (at most 96 atoms): from 90 s (1 face) to 8.7 min (14 faces) on 16 vCPUs, summing to 14 min.", "r²SCAN+U relaxation in a fixed cell, 8 runs (spin-polarised): from 13 min (20 atoms, 5×5×5 k-mesh, 6 steps) to 1.7 h (60 atoms, 16 k-points, cell with vacuum, 7 steps) on 16 vCPUs, summing to 5.7 h.", "r²SCAN+U relaxation in a fixed cell (40 atoms, 16 k-points, spin-polarised, cell with vacuum, 7 steps): 41 min on 32 vCPUs (Intel Xeon).", "r²SCAN+U single point, 11 runs (spin-polarised): from 59 s (20 atoms, 120 k-points) to 18 min (60 atoms, 20 k-points, cell with vacuum) on 16 vCPUs, summing to 65 min.", "r²SCAN+U single point (60 atoms, 25 k-points, spin-polarised, cell with vacuum): 14 min on 32 vCPUs (AMD EPYC).", "r²SCAN+U single point with band energies, 3 runs (spin-polarised): from 15 s (20 atoms, 30 k-points, bands at 1 k-point) to 35 min (60 atoms, 20 k-points, bands at 29 k-points, cell with vacuum) on 16 vCPUs, summing to 36 min.", "r²SCAN+U single point with band energies, 2 runs (60 atoms, spin-polarised, cell with vacuum): 15 min (20 k-points, bands at 29 k-points) and 36 min (25 k-points, bands at 38 k-points) on 32 vCPUs (Intel Xeon).", "HSE06 single point with band energies (20 atoms, 30 k-points, bands at 2 k-points, spin-polarised): 8.0 min on 16 vCPUs (Intel Xeon).", "HSE06 single point, 3 runs (40 atoms, spin-polarised, cell with vacuum): from 81 min to 86 min (both of those: 6 k-points) on 16 vCPUs (Intel Xeon), summing to 4.2 h.", "r²SCAN+U single point, with its SCF unconverged (60 atoms, 25 k-points, spin-polarised, cell with vacuum): 67 min on 16 vCPUs (Intel Xeon).", "r²SCAN+U single point, unfinished (60 atoms, 25 k-points, spin-polarised, cell with vacuum): 5.0 h on 32 vCPUs (Intel Xeon).", "r²SCAN+U relaxation in a fixed cell, with its SCF unconverged (40 atoms, 16 k-points, spin-polarised, cell with vacuum): 14 min on 16 vCPUs (Intel Xeon).", "HSE06 single point, with its SCF unconverged (40 atoms, 9 k-points, spin-polarised, cell with vacuum): 6.3 min on 16 vCPUs (Intel Xeon).", "Together these used 430 vCPU-hours.", "These runs were for 4 cuts of its faces together."]}}